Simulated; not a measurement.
{"material": "amorphous In₄₅Zn₃₆Sn₁₉ oxide", "nominal_atomic_percent": {"In": 18.63, "O": 58.59, "Sn": 7.87, "Zn": 14.91}, "how_its_cells_were_made": "The learned potential PET-MAD-S 1.6 cooled 6 melts of about 101 atoms (starting temperature 2900 to 3700 K) at 64 to 81 K/ps, with its pressure corrected to DFT's, to 45% of their starting temperature, and then to 300 K in a few ps. VASP, in r²SCAN+rVV10 without spin, then relaxed each glass's atoms and volume at 0 K. Springs kept the hot anions from pairing. So fast a quench leaves more disorder than a real glass has, and the composition may really crystallise or unmix.", "cell": "Number 6 of 6. One cell's values scatter about the glass's.", "atoms_in_the_cell": {"In": 18, "O": 58, "Sn": 8, "Zn": 15}, "structure": {"method": "A learned potential's quench, last relaxed in r²SCAN+rVV10 by our DFT code.", "cubic_cell_side_angstrom": 10.854, "positions_angstrom": {"In": [[7.39, 1.36, 4.1], [5.98, 9.11, 1.96], [10.09, 9.24, 2.92], [10.09, 3.63, 2.95], [10.25, 6.57, 4.95], [4.94, 1.35, 1.52], [5.88, 0.06, 7.32], [1.36, 1.38, 2.91], [1.76, 5.55, 3.2], [0.98, 4.05, 8.56], [5.17, 6.43, 4.6], [7.47, 4.52, 5.54], [8.39, 8.64, 10.8], [0.26, 10.42, 8.14], [7.5, 9.08, 4.96], [5.3, 5.63, 7.79], [8.36, 1.31, 1.03], [4.38, 10.42, 4.38]], "O": [[1.98, 3.25, 6.68], [3.15, 9.79, 5.79], [7.75, 2.47, 5.97], [3.67, 6.22, 3.27], [4.24, 8.07, 1.04], [1.48, 3.52, 2.78], [6.56, 2.54, 0.59], [7.93, 6.83, 9.62], [7.17, 7.53, 1.39], [10.41, 1.93, 1.66], [6.82, 1.38, 8.55], [6.41, 9.6, 10.67], [6.25, 10.85, 5.21], [1.16, 5.38, 5.18], [7.05, 6.32, 6.7], [9.95, 6.85, 7.06], [7.39, 9.17, 7.02], [8.14, 4.97, 1.04], [8.92, 10.57, 4.25], [0.64, 0.22, 10.14], [10.75, 2.16, 4.43], [4.26, 10.38, 2.36], [1.85, 5.85, 8.11], [9.41, 4.65, 4.88], [2.19, 0.68, 8.18], [8.73, 7.74, 3.97], [1.35, 8.63, 7.51], [7.39, 4.02, 8.72], [8.14, 2.8, 2.8], [9.23, 10.27, 0.97], [10.13, 3.49, 7.52], [10.51, 5.67, 2.61], [0.59, 8.11, 4.17], [3.14, 9.96, 10.55], [5.48, 2.65, 3.24], [4.57, 1.43, 10.18], [5.29, 4.5, 5.75], [9.44, 0.63, 7.44], [0.81, 0.11, 6.02], [2.81, 1.68, 1.24], [2.12, 5.54, 1.03], [10.56, 5.49, 9.78], [6.8, 0.3, 2.27], [4.5, 1.52, 6.53], [9.04, 2.38, 10.04], [5.13, 6.93, 9.46], [1.17, 7.91, 10.39], [3.0, 1.35, 4.34], [5.67, 8.46, 4.06], [1.12, 10.14, 2.22], [6.84, 5.4, 3.63], [9.69, 8.74, 8.93], [5.31, 4.91, 0.87], [1.6, 2.85, 10.1], [4.48, 4.05, 8.78], [4.01, 6.74, 6.44], [4.65, 9.47, 8.13], [9.96, 7.86, 1.26]], "Sn": [[5.83, 2.87, 9.53], [6.64, 4.06, 2.11], [0.45, 7.2, 8.66], [2.62, 0.98, 10.09], [8.24, 7.57, 7.81], [4.7, 8.81, 9.99], [8.55, 2.34, 8.0], [2.5, 1.27, 6.34]], "Zn": [[8.75, 4.76, 10.03], [0.3, 9.48, 0.33], [2.21, 3.62, 0.96], [4.69, 2.8, 5.05], [1.34, 9.18, 5.47], [0.17, 3.62, 5.73], [9.92, 0.84, 5.55], [2.77, 9.36, 1.53], [8.62, 6.52, 2.29], [3.34, 8.43, 7.16], [10.77, 1.96, 10.64], [6.43, 6.28, 0.0], [2.61, 5.33, 6.4], [3.93, 6.19, 1.28], [0.37, 6.41, 0.66]]}}, "density": {"method": "The volume that VASP's r²SCAN+rVV10 gave after the learned potential's quench.", "known_error": "It was 4% from the measured density (root mean square) in 45 oxide glasses and dense films.", "g_per_cm3": 6.4}, "thermal_conductivity": {"method": "Calculated by the harmonic theory of Allen and Feldman, in r²SCAN+rVV10 without spin, by our plane-wave PAW DFT code. That relaxed the cell's atoms again at its volume, to 0.003 eV/Å, and found its force constants by perturbation theory, at 500 eV and Γ. They were interpolated to 4×4×4 wavevectors, with the long-ranged forces of the Born charges. A mode's diffusivity sums its couplings to the others by the heat flux, and we gave that sum's delta function a Gaussian's standard deviation of 1 meV, which is four spacings of the lower half of the modes. The modes have Bose–Einstein statistics, and the structure is frozen at every temperature. Anharmonicity, the long free paths of sound waves, any electrons' heat and a film's interfaces are left out.", "known_error": "It usually reads low, and it failed its check on films. For about 55 bulk oxide glasses at room temperature, it gave a median 0.8 of the measured value, and 0.65 to 1.1 for eight in ten. About a quarter of those were measured as diffusivities, which we multiplied by our own heat capacities. For 19 oxide and nitride films the median was 0.8 too, but that range was 0.5 to 1.6, and it predicted the changes between one laboratory's films no better than assuming none. In–Zn and In–Ga–Zn oxides read 0.45 to 0.75, and no oxide of Hf or Zr could be checked. Other temperatures are nearly unchecked, and the cold values can be much lower still, as Si₃N₄'s was at 100 K.", "at_300_k_w_per_m_k": 0.759, "along_x_y_and_z_at_300_k_w_per_m_k": [0.737, 0.772, 0.767], "by_temperature_w_per_m_k": {"100 K": 0.435, "150 K": 0.568, "200 K": 0.658, "250 K": 0.718, "300 K": 0.759, "400 K": 0.807, "500 K": 0.833, "600 K": 0.848}}, "dielectric_response": {"method": "Perturbation theory in r²SCAN+rVV10 by our DFT code, on a shifted 2×2×2 mesh, with the ions' part from the harmonic modes at Γ. One soft mode can dominate that part in a cell.", "known_error": "These weren't themselves checked against measurements. In 356 oxide cells both constants were a median 2% above those of a method in VASP, whose static constant erred by about 25% against measured oxides. That one was 1.6 to 1.8 times too high for five of nine films with much La or Zr, and only 0.4 to 0.6 of the four highest measured constants, those of Nb₂O₅, SrTa₂O₆, LaLuO₃ and a bismuth borate.", "electronic_dielectric_constant": 4.4, "static_dielectric_constant": 14.9, "mean_born_charges_e": {"In": 3.24, "O": -2.1, "Sn": 3.93, "Zn": 2.15}}, "run_times": ["r²SCAN+rVV10 relaxation, perturbation theory with a field and Allen–Feldman sums in our DFT code (99 atoms): 633 s on 16 vCPUs (AMD EPYC)."]}